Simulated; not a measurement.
{"formula": "CoPtSn4", "space_group": "R-3m", "property": "optical response and colour of a metal", "method": {"name": "r²SCAN", "program": "dft", "known_error": "In our tests on 21 metals, its reflectance near 633 nm missed the measured one by 4 percentage points in the median, but by 19 to 28 in copper, TiN and AuAl₂, and in an earlier test by 38 in VN."}, "notes": ["The spectrum is that of independent particles, without local fields or spin–orbit coupling. The free electrons' damping isn't calculated, but taken as 0.1 eV. The transitions between bands are smeared by 0.1 eV, and their lifetimes, which would smooth peaks and dips, are left out.", "A reflectance is a flat surface's at normal incidence, and the colour is that of its mirror reflection in daylight. They and ε are means over polarisations. The film is free-standing and has that mean ε, and the sunlight is AM1.5G. The sphere is far smaller than the wavelength, and a value for a range is a mean over photon energy. The dip is the lowest clear local minimum from 390 to 750 nm, and its place is only rough.", "The lowest plasmon is taken as the first energy at which ε₁ rises through zero with an ε₂ under 2, or under 5 if that zero is sharp. The strongest peak of energy loss can lie far higher. Over 8 eV ε₁ often grazes zero, so the plasmon can be many eV wide, and another zero could have counted. Its energy hasn't been tested against measurement.", "The remaining notes are on the crystal's structure and ground state.", "r²SCAN puts the magnetic metals Cr, Fe and Co too low in energy beside many of their compounds, so one that has been made can seem unstable, most of all where that element is among its competing phases. r²SCAN puts grey tin, the reference for Sn, about 0.1 eV per atom too far below white tin, the metal (against the real difference in Mehl et al., arXiv:2010.07168). So a metal's formation energy can be about 0.1 eV too high for each Sn atom, as our fit to measured intermetallics also finds, with a wide scatter. That changes its energy above the hull only where elemental Sn is a competing phase."], "structure": {"cell": {"a": 4.447, "c": 21.95}, "sites": [["Co", "3a", 0, 0, 0], ["Pt", "3b", 0, 0, 0.5], ["Sn", "6c", 0, 0, 0.1197], ["Sn", "6c", 0, 0, 0.3706]], "relaxed_in": "r²SCAN", "starting_structure": "a guess, made by putting other elements into another crystal's structure, and relaxing or resizing it with learned potentials"}, "values": {"unscreened_plasma_energy_of_free_electrons_eV": 4.92, "least_unscreened_plasma_energy_over_polarisations_eV": 4.78, "polarisation_of_plasmon_and_onset": "none, as they are those of the mean ε", "lowest_plasmon_eV": 14.9, "interband_onset_eV": null, "reflectance_percent": {"450 nm": 53, "550 nm": 53, "633 nm": 59, "650 nm": 57}, "permittivity_at_633_nm": {"ε1": 1.7, "ε2": 29}, "dip_in_reflectance": {"wavelength_nm": 480, "reflectance_percent": 49}, "interband_ε2": {"0.5 eV": 38, "0.75 eV": 25, "1 eV": 27, "1.25 eV": 22, "1.5 eV": 18, "2 eV": 27, "3 eV": 19, "5 eV": 9.1}, "colour_CIELAB": {"L*": 78, "a*": 4, "b*": 2, "C*": 5}, "sunlight_absorbed_by_an_opaque_piece_percent": 43, "daylight_through_a_10_nm_film_percent": 21, "width_of_hyperbolic_range_eV": 0.0, "absorption_of_a_small_sphere_in_water_um2_per_um3": {"400 to 700 nm": 12, "700 to 1350 nm": 5.7}, "mean_interband_ε2_from_800_to_2500_nm": 24}, "ground_state": {"method": "r²SCAN", "program": "dft", "energy_above_hull_meV_per_atom": 14, "magnetic_order": "none"}, "notes_on_the_results": {"notes": ["The free electrons' plasma energy is 4.92 eV (5.0 across c and 4.8 along c). The mean ε₁ first rises through zero at 1.35 eV, but with an ε₂ of 21 that is too damped to count as a plasmon. The lowest zero that is sharp, or has little loss, is the plasmon at 14.90 eV.", "Up to 8 eV, the mean ε₂ of the transitions between bands has a local peak of 29 at 1.9 eV. It is already over 1 at 0.3 eV, the lowest energy that is looked at, so no onset is given. A clear window, in which it stays under 1 just above the plasmon, is looked for only where the plasmon lies under 5 eV.", "At 633 nm, depending on the polarisation, it reflects 57% across c and 61% along c, a contrast of 4 points.", "Between 0.5 and 5 eV, a small sphere of it in water absorbs with its most prominent peak at 1.48 eV, where its cross-section for each volume is 7.3 μm² per μm³ and ε is 2.2 + 19i for the polarisation that absorbs most. By 5 eV that cross-section has risen further, to 59. The sphere's plasmon needs ε₁ near −3.5 and a small ε₂.", "From 2.74 eV to 3.21 eV, ε₁ is negative for one polarisation and positive for another, and that is the widest of several such stretches. But to count as hyperbolic it has to be larger in size than ε₂ in both, and no such range is 0.05 eV wide. Within that stretch it comes nearest at 2.83 eV, where ε is 3.0 + 19i across c and −4.0 + 24i along c."]}, "run_times": {"this_property": ["r²SCAN single point with independent-particle optics (6 atoms, 500 k-points, 94 bands, k·p interpolation between the k-points): 66 s on 4 vCPUs (AMD EPYC)."]}}